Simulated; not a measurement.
{"material": "amorphous As₁₃Se₇₂Te₁₅", "family": "selector and phase-change alloys", "design": {"base": "Se", "second": "As", "second_percent": 13, "third": "Te", "third_percent": 15, "fourth": null, "fourth_percent": 0}, "nominal_atomic_percent": {"As": 13.0, "Se": 72.0, "Te": 15.0}, "method": "One cell of this glass. A learned potential (a NEP) made a melt of about 100 atoms at 1400 K. The DFT code then cooled it on r²SCAN+rVV10's own forces, from 1200 to 300 K at 14 K/ps under 0.3 GPa, at Γ, with large-core PAW datasets, a cutoff of 300 eV, a smearing of 0.15 eV, steps of 10 fs and a loose convergence of the electrons. It then relaxed the atoms and the volume at 0 K, with its usual datasets. One cell's values scatter about the glass's. The load was chosen to bring six trial glasses near their measured densities when a learned potential cooled them. So fast a quench leaves more disorder than a real glass has, and the composition may really crystallise or unmix. The DFT code calculated the cells in r²SCAN+rVV10 at Γ, without spin. A cell counts as relaxed if no force is over 0.15 eV/Å. A learned potential proposes how the ions follow a strain or a field, and directions in which it slides are pinned. That can leave one cell's modulus a fifth too high. The moduli are Voigt's averages, an upper bound. Neighbours are counted within 0.4 Å of the sum of their covalent radii but not across four-membered rings, and their means are over the atoms. The mean bond length averages each kind of bond's median. The formation energy is from the elements' crystals, in the same build and at the same cutoff but on their own k-meshes, with no correction. The electrons' responses are plain r²SCAN's. ε∞ and the Born charges are by perturbation theory, on a shifted 2×2×2 mesh. The spectrum is the DFT code's, of independent electrons on a 2×2×2 mesh, with the empty bands raised by HSE06's shift. Tauc's line is fitted where α is 100,000 to 400,000 per cm. The index is at 1550 nm, from that spectrum alone. The index leaves out the defects' absorption, below the Tauc gap or under 0.25 eV in r²SCAN. From that cut up to the foot of the range of Tauc's fit, or to 0.2 eV above the cut if that is higher, ε₂ is capped by a curve of Tauc's form, (1 − cut/E)², which is scaled to meet the spectrum there, so that ε₂ falls to zero with no step. That shape is a choice. The cut, and the share of ε₂ that the cap keeps, are the whole glass's. A nearly gapless cell's index can be a fifth from the others'. In plain r²SCAN this cell's gap is 0.85 eV at Γ, but 0.80 eV on the spectrum's mesh, so a gap at Γ overstates its band gap.", "check_against_measurements": "None of these values has been checked against measurements.", "atoms_in_the_cell": {"As": 14, "Se": 74, "Te": 15}, "density_g_per_cm3": 4.583, "youngs_modulus_gpa": null, "mean_coordination": 2.136, "mean_bond_length_angstrom": 2.445, "formation_energy_ev_per_atom": 0.047, "static_dielectric_constant": 14.294, "refractive_index": 2.99, "tauc_gap_ev": 1.382, "bulk_modulus_gpa": null, "shear_modulus_gpa": null, "electronic_dielectric_constant": 9.14, "hse06_gap_between_levels_at_gamma_ev": 1.247, "failures": [], "structure_relaxed_by_dft": {"cubic_cell_side_angstrom": 14.722, "positions_angstrom": {"As": [[11.73, 13.816, 9.54], [2.26, 1.312, 2.311], [12.821, 3.304, 9.325], [9.233, 6.285, 2.608], [7.117, 14.397, 3.77], [4.552, 6.776, 2.113], [6.279, 9.863, 8.728], [7.425, 13.376, 0.51], [10.345, 9.583, 3.905], [14.147, 0.961, 11.874], [4.839, 4.947, 8.279], [13.236, 11.719, 4.684], [4.157, 0.643, 5.323], [1.554, 11.01, 12.055]], "Se": [[10.877, 6.755, 13.451], [11.775, 0.749, 11.26], [5.759, 11.275, 6.846], [4.891, 8.882, 3.216], [5.655, 9.311, 14.308], [10.905, 4.546, 2.2], [3.005, 0.345, 7.426], [6.672, 12.905, 11.481], [7.653, 11.885, 8.178], [10.405, 8.33, 1.85], [6.141, 5.531, 3.474], [12.568, 9.482, 12.338], [5.603, 1.441, 1.598], [6.451, 0.269, 6.03], [2.915, 5.511, 9.655], [5.64, 13.025, 13.626], [1.546, 10.782, 3.397], [10.296, 12.258, 10.753], [4.606, 10.68, 10.278], [11.982, 6.897, 8.824], [1.017, 5.307, 5.08], [10.398, 3.191, 13.006], [8.479, 1.641, 3.14], [4.036, 13.131, 4.422], [11.655, 11.331, 2.905], [4.164, 5.052, 4.733], [8.888, 0.201, 14.156], [7.095, 10.173, 1.391], [3.701, 0.621, 0.497], [1.577, 2.26, 7.309], [6.746, 5.414, 9.657], [6.132, 3.568, 0.565], [13.395, 4.962, 14.599], [0.149, 9.03, 11.988], [8.006, 1.794, 10.753], [13.472, 0.029, 2.913], [12.026, 13.57, 5.697], [2.743, 10.083, 6.909], [1.536, 6.827, 0.113], [9.445, 2.16, 8.945], [11.691, 5.184, 10.43], [13.967, 4.505, 7.559], [5.857, 7.011, 0.027], [13.951, 10.834, 8.03], [1.038, 7.702, 4.52], [12.012, 4.553, 4.304], [9.802, 10.814, 7.211], [2.491, 3.686, 1.804], [0.483, 5.49, 13.167], [12.621, 9.874, 6.172], [8.925, 2.683, 5.204], [9.403, 4.974, 14.136], [8.198, 10.839, 4.074], [1.158, 11.829, 7.095], [1.818, 13.127, 3.548], [14.608, 3.136, 10.931], [3.187, 9.185, 9.061], [8.377, 8.465, 10.774], [11.22, 2.536, 5.407], [6.341, 7.217, 11.117], [5.738, 3.003, 13.057], [14.276, 6.658, 8.516], [9.043, 8.628, 7.434], [9.721, 6.284, 4.935], [0.153, 0.856, 1.179], [13.828, 14.487, 6.883], [3.465, 3.627, 12.91], [9.1, 13.074, 3.971], [8.757, 11.391, 0.239], [10.013, 0.089, 8.054], [13.952, 11.676, 0.593], [3.612, 5.735, 11.862], [14.638, 8.393, 0.747], [0.624, 14.477, 10.144]], "Te": [[12.26, 12.955, 13.937], [0.06, 1.59, 5.245], [9.185, 8.598, 13.189], [1.518, 12.295, 14.365], [5.652, 1.892, 9.85], [4.122, 6.8, 6.58], [10.967, 14.674, 1.06], [7.663, 7.807, 5.408], [4.969, 13.907, 9.892], [0.294, 4.273, 2.914], [11.342, 10.011, 10.09], [13.706, 7.776, 3.079], [14.37, 12.237, 10.798], [12.437, 2.572, 14.49], [3.309, 10.166, 1.601]]}}, "notes_on_the_results": {"why_null": "Values of youngs_modulus_gpa, bulk_modulus_gpa and shear_modulus_gpa that aren't known to be sound are left out."}, "run_times": ["melt and quench on a learned NEP in LAMMPS, and an anneal on PET-MAD-S 1.6, of which only 4 hot melts are used here, 6 runs (97 to 103 atoms): 1,239 to 1,748 s each on 4 vCPUs (AMD EPYC).", "r²SCAN+rVV10 dynamics in the DFT code, for one of a quench's four stages, 16 runs (97 to 103 atoms): 175 to 389 s each on one H100.", "r²SCAN+rVV10 relaxation, 4 runs (97 to 103 atoms): 262 to 370 s each on 8 vCPUs (AMD EPYC, Intel Xeon).", "r²SCAN optical spectrum and HSE06 levels in the DFT code, 4 runs (97 to 103 atoms): 133 to 164 s each on 16 vCPUs (AMD EPYC).", "r²SCAN+rVV10 elastic constants in the DFT code, with the ions' moves proposed by the learned potential PET-MAD-S 1.6, 4 runs (97 to 103 atoms): 164 to 351 s each on 16 vCPUs (AMD EPYC).", "r²SCAN response to a field in the DFT code, 4 runs (97 to 103 atoms): 21 to 29 s each on one H100.", "r²SCAN+rVV10 force constants in the DFT code, along moves proposed by the learned potential PET-MAD-S 1.6, 4 runs (97 to 103 atoms): 142 to 310 s each on 16 vCPUs (AMD EPYC, Intel Xeon)."]}